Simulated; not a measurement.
{"formula": "SrCaAgSi3", "space_group": "Fmmm", "property": "plasma frequency and Fermi velocity", "method": {"name": "r²SCAN", "program": "The DFT code and BoltzTraP2 26.3.1", "known_error": "In our tests on 28 metals, its plasma frequencies missed the measured ones by 13% in the median and were mostly too high, most of all in the magnets Fe and FeSn, at 1.7 and 2.6 times the measured."}, "notes": ["BoltzTraP2 interpolated the bands from 152 irreducible k-points. The sums over the Fermi surface are at 300 K, without spin–orbit coupling. The plasma frequency is Drude's, unscreened. All electrons are taken to have one mean free path λ, which isn't calculated. Correlations that make electrons heavier are left out."], "values": {"plasma_frequency_eV": 1.68, "rms_fermi_velocity_1e5_m_per_s": 4.33, "resistivity_times_mean_free_path_1e-16_ohm_m2": 77.1, "lowest_plasma_frequency_eV": 1.36, "highest_plasma_frequency_eV": 2.18, "resistivity_times_mean_free_path_along_best_axis_1e-16_ohm_m2": 48.4, "resistivity_times_mean_free_path_along_worst_axis_1e-16_ohm_m2": 126}, "structure": {"cell": {"a": 8.377, "b": 8.966, "c": 14.529}, "sites": [["Sr", "8f", 0.25, 0.25, 0.25], ["Ca", "8h", 0, 0.2452, 0], ["Ag", "8i", 0, 0, 0.3353], ["Si", "8i", 0, 0, 0.1603], ["Si", "16n", 0.2438, 0, 0.0798]], "relaxed_in": "r²SCAN", "starting_structure": "a calculated one from the Open Quantum Materials Database"}, "ground_state": {"method": "r²SCAN", "program": "dft", "energy_above_hull_meV_per_atom": 9, "magnetic_order": "none"}, "notes_on_the_results": {"notes": ["The plasma frequency is 2.18 eV along a, 1.38 along b and 1.36 along c, with a root mean square of 1.68. On their own k-mesh, these sums have 0.13 states per eV and atom at the Fermi level.", "The resistivity times λ is 48.4 × 10⁻¹⁶ Ω m² along a, 97.1 along c and 126 along b, with a harmonic mean of 77.1."]}, "run_times": {"this_property": ["r²SCAN single point with band energies, 3 runs (12 atoms, 189 k-points): from 12 s (bands at 62 k-points) to 20 s (bands at 320 k-points) on 16 vCPUs (AMD EPYC), summing to 44 s.", "BoltzTraP2, band interpolation and Boltzmann transport, 2 runs (12 atoms, 5 bands): 3 s (62 irreducible k-points) and 4 s (152 irreducible k-points) on 4 vCPUs (AMD EPYC).", "Together these used 12 vCPU-minutes."]}}